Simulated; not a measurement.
{"film": "amorphous In–Ga–Zn oxide (In:Ga:Zn = 2:1:3)", "defect": "one F in place of an O", "method": "Plane-wave PAW DFT in our DFT code, at the one k-point (¼, ¼, ¼) and at the film's own fixed lattice. r²SCAN found the structures, with the middle of a smooth cutoff at 330 eV in the searches and then at 540 eV. HSE06, DD-PBE0 and HISS are single points at those structures, at 510 eV. DD-PBE0 has 1/ε∞ = 0.26 of exact exchange, by the film's calculated ε∞, and HISS is a double range-separated hybrid. An even number of electrons was relaxed without spin, and then tested for a lower magnetic state in r²SCAN, but not in the hybrids. \"HSE06, relaxed\" is no single point, but has each structure converged again in HSE06. At each charge DFT relaxed starting structures about the site. Where a first round of those gave a form of the wanted sort, with an even number of electrons, a learned potential proposed more. The lowest form of that sort was taken, which needn't be the lowest in the cell. Where hops were searched, it then settled, step by step, into any lower minimum that it reaches with its charge kept, either over less than 0.2 eV or, if that minimum is no hop away, by a way no higher than its lowest hop. The film wasn't annealed about it. At +1 it's the ion F⁻ at the chosen O's site, or within 2.5 Å of it. At −1, r²SCAN searched for a form that traps two further electrons on metals, of which one lies within 4.2 Å of that site or of the ion. Where there is none, or the level (+1/−1) lies over the conduction edge, it's a shallow donor as far as this search shows, and any such trap is at most metastable. Its starts had the ion at or beside its site, so that form and level are for an ion that has had no time to diffuse away. Parting into a neutral vacancy and a distant ion is often lower, and is estimated apart, where both were calculated. That adds the vacancy's formation energy to that of the added ion that is its cell's lowest in r²SCAN, with no interaction or barrier. Charge 0 wasn't searched, since all three traps of one electron that we tested gave it to the band in a larger cell. A formation energy has the Fermi level at the same method's conduction edge, counts F from ½F₂ and O from ½O₂ at rest, and has Kumagai and Oba's correction for a charge's images. A level (q/q′) is the Fermi level at which those charges' lowest forms tie. Unless they say otherwise, levels are counted from the same method's conduction edge in the perfect cell, with its atoms at rest, so a positive one is in the band. The valence edge is that cell's highest filled level, and a level under it means that the holes would rather be in the band. Two charges' forms may lie at different places, and what is calculated from both then includes the energy of that move. A site that has no such form, as one that traps nothing, has no value. Two sites that lead to one form count once. Each quantity is over the sites that have it in all the methods shown, if there are at least four, and a method that lacks over a fifth of its sites isn't shown. Any groups are by the metals about the defect's anion, or for a level or a filling about the O that was taken out.", "film's_making": "The film is modelled by 7 cubic, periodic and stoichiometric cells of 162 atoms, with no surface and no hydrogen of their own. A learned potential cooled each from a melt, at 10 K/ps from 1,900 to 700 K, at no pressure. 3 more of this film's cells were dropped for beginning to crystallise. r²SCAN relaxed the cells to zero pressure, though a cube keeps a shear stress of about 1 GPa, and aged them: it put a vacancy (neutral, and +2) or a proton at each O, or a hydride beside each metal atom, relaxed, undid that and relaxed again, and kept any form that was over 0.04 eV lower with no O–O or metal–metal bond. A wider search can still find lower ones. A sputtered or ALD film isn't made so, and its structure may differ.", "known_errors": {"levels": "At 30 sites of ten such defects in three compositions, r²SCAN's search was repeated with up to twice the starts and other random shakes. Of their 55 forms, 51 kept their energy within 0.05 eV. The other four differed by 0.3 to 0.5 eV (20 to 35% of r²SCAN's mean gap), two each way, so a search can miss a lower form. The two that fell were among the five traps beside F or Cl, so the level (+1/−1) may well be too high, there by 0.15 eV. In cells four times as large, relaxed again in r²SCAN at the lower cutoff and with no new search, 55 formation energies moved by 0.13 eV, and 39 levels by 0.12 (root mean squares; both about 9% of that gap). Those of charged added O, of two holes and of two trapped electrons moved by up to 0.5. At the same structures, 16 r²SCAN levels differed in VASP by 0.04 eV, and 47 formation energies by 0.08 (root mean squares; 3 and 6% of that gap). From each method's conduction edge, 27 two-electron levels of added O, and of N, F or Cl in an O's place, lay on average 0.60 eV higher in r²SCAN than in the RPA with G₀W₀'s edge, and 0.42 higher in HSE06 (20 and 14% of G₀W₀'s gap). DD-PBE0's and HISS's differed from the RPA's by 2 and 4% of it (root mean squares)."}, "lab_check": {"levels": "No energy or level of this defect in an amorphous film was compared with a measurement, so those and their trends with composition are unchecked. In crystals, the enthalpies of making ZnF₂ and GaF₃ from their metals' oxides and F₂, with O₂ given off, were compared with measured ones, at 298 K and with r²SCAN's harmonic modes. HSE06's were 2.5% off (0.05 eV for each F; a root mean square), within our bar of 0.2 eV, r²SCAN's and DD-PBE0's 3%, and HISS's 6%. In crystalline In₂O₃ and ZnO, r²SCAN's search found no form that traps further electrons. That agrees with measured films of In₂O₃ and (Mg,Zn)O, in which F is a shallow donor, though most of their F gives no carrier. HSE06's gap of amorphous InGaZnO₄ is 21% under measured ones, and DD-PBE0's and HISS's are 8 to 9% over."}, "density_g/cm³": 6.06, "sites": "14 in 7 cells, each an O that was chosen at random, apart from its cell's others", "of_which_had_their_hops_searched,_and_so_could_settle_lower": 14, "mean_gap_eV": {"r²SCAN": 1.09, "HSE06": 2.19, "DD-PBE0": 2.98, "HISS": 3.1, "HSE06, relaxed": 2.25}, "sites_with_a_form_from_r²SCAN's_search,_by_charge": {"+1": 14, "−1": 14}, "sites_with_both_even_charges,_by_the_stablest_at_the_conduction_edge": {"r²SCAN": {"+1": 14}, "HSE06": {"+1": 14}, "DD-PBE0": {"+1": 14}, "HISS": {"+1": 14}, "HSE06, relaxed": {"+1": 12}}, "the level (+1/−1) from the conduction edge, in eV": {"sites": 12, "mean": {"r²SCAN": 1.14, "HSE06": 0.98, "DD-PBE0": 0.65, "HISS": 0.74, "HSE06, relaxed": 0.94}, "standard_deviation": {"r²SCAN": 0.32, "HSE06": 0.34, "DD-PBE0": 0.35, "HISS": 0.38, "HSE06, relaxed": 0.34}, "least": {"r²SCAN": 0.69, "HSE06": 0.52, "DD-PBE0": 0.19, "HISS": 0.24, "HSE06, relaxed": 0.47}, "most": {"r²SCAN": 1.54, "HSE06": 1.42, "DD-PBE0": 1.1, "HISS": 1.27, "HSE06, relaxed": 1.36}, "note": "At 11 of the 12 the trap is shallow in r²SCAN, and a larger cell may not hold it."}, "the formation energy at charge +1, in eV": {"sites": 14, "mean": {"r²SCAN": -1.38, "HSE06": -1.21, "DD-PBE0": -0.87, "HISS": -0.89, "HSE06, relaxed": -1.17}, "standard_deviation": {"r²SCAN": 0.43, "HSE06": 0.48, "DD-PBE0": 0.49, "HISS": 0.53, "HSE06, relaxed": 0.49}, "least": {"r²SCAN": -1.98, "HSE06": -1.94, "DD-PBE0": -1.62, "HISS": -1.79, "HSE06, relaxed": -1.91}, "most": {"r²SCAN": -0.41, "HSE06": -0.19, "DD-PBE0": 0.15, "HISS": 0.19, "HSE06, relaxed": -0.16}}, "the formation energy at charge −1, in eV": {"sites": 12, "mean": {"r²SCAN": 0.87, "HSE06": 0.72, "DD-PBE0": 0.4, "HISS": 0.56, "HSE06, relaxed": 0.68}, "standard_deviation": {"r²SCAN": 0.38, "HSE06": 0.43, "DD-PBE0": 0.44, "HISS": 0.49, "HSE06, relaxed": 0.42}, "least": {"r²SCAN": 0.31, "HSE06": 0.11, "DD-PBE0": -0.22, "HISS": -0.09, "HSE06, relaxed": 0.07}, "most": {"r²SCAN": 1.39, "HSE06": 1.25, "DD-PBE0": 0.94, "HISS": 1.25, "HSE06, relaxed": 1.2}, "note": "At 11 of the 12 the trap is shallow in r²SCAN, and a larger cell may not hold it."}, "the Fermi level at which the ion at charge +1 would take two electrons and part into a neutral vacancy and a distant ion, from the conduction edge, in eV": {"sites": 12, "mean": {"r²SCAN": 0.87, "HSE06": 0.71, "DD-PBE0": 0.38, "HISS": 0.46, "HSE06, relaxed": 0.67}, "standard_deviation": {"r²SCAN": 0.3, "HSE06": 0.3, "DD-PBE0": 0.31, "HISS": 0.31, "HSE06, relaxed": 0.31}, "least": {"r²SCAN": 0.22, "HSE06": 0.07, "DD-PBE0": -0.26, "HISS": -0.17, "HSE06, relaxed": 0.0}, "most": {"r²SCAN": 1.3, "HSE06": 1.11, "DD-PBE0": 0.78, "HISS": 0.88, "HSE06, relaxed": 1.07}, "note": "At 4 of the 12 the vacancy is shallow in r²SCAN."}, "the energy of filling the same site's vacancy from ½F₂, from charge 0 to +1, with electrons at the conduction edge, in eV": {"sites": 12, "mean": {"r²SCAN": -4.82, "HSE06": -4.44, "DD-PBE0": -4.15, "HISS": -4.58, "HSE06, relaxed": -4.39}, "standard_deviation": {"r²SCAN": 0.47, "HSE06": 0.48, "DD-PBE0": 0.48, "HISS": 0.49, "HSE06, relaxed": 0.49}, "least": {"r²SCAN": -5.46, "HSE06": -5.04, "DD-PBE0": -4.74, "HISS": -5.2, "HSE06, relaxed": -4.99}, "most": {"r²SCAN": -3.81, "HSE06": -3.42, "DD-PBE0": -3.13, "HISS": -3.54, "HSE06, relaxed": -3.29}}, "the energy of filling the same site's vacancy from ½F₂, from charge +2 to +1, with electrons at the conduction edge, in eV": {"sites": 11, "mean": {"r²SCAN": -4.33, "HSE06": -4.32, "DD-PBE0": -4.7, "HISS": -5.05, "HSE06, relaxed": -4.34}, "standard_deviation": {"r²SCAN": 0.42, "HSE06": 0.45, "DD-PBE0": 0.45, "HISS": 0.47, "HSE06, relaxed": 0.44}, "least": {"r²SCAN": -5.26, "HSE06": -5.32, "DD-PBE0": -5.7, "HISS": -6.05, "HSE06, relaxed": -5.32}, "most": {"r²SCAN": -3.77, "HSE06": -3.73, "DD-PBE0": -4.11, "HISS": -4.47, "HSE06, relaxed": -3.73}, "note": "Those that have it needn't be typical."}}